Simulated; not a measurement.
{"material": "HfO2 with Gd on 6.25% of the cation sites and Ta on 6.25% of the cation sites, stress-free", "wanted": "its permittivity, stiffness and piezoelectric constants", "series": ["Fluorite oxides with 2 Gd on cation sites and 2 Ta on cation sites, in a cell of 32 formula units, stress-free: the host changes", "HfO2 with 2 X on cation sites and 2 Ta on cation sites, in a cell of 32 formula units, stress-free: the element X changes", "HfO2 with n Gd on cation sites and n Ta on cation sites, in a cell of 32 formula units, stress-free: the number n changes"], "method": "Plane-wave PAW DFT in our DFT code, at 0 K, in a neutral periodic cell of 32 formula units, Hf28Gd2Ta2O64, with a smooth cutoff centred at 570 eV (510 in HSE06). Structures were searched with the learned potential PET-MAD, and relaxed on the forces of r²SCAN+rVV10. The cations are in one fixed quasi-random arrangement. The search for the tetragonal phase leans against forms in which Hf and Zr lose their eighth bond, so such a form can lie lower. The cell's edges are relaxed and its angles held, but for the monoclinic one. The 4f shell of Gd is held in the core. Values in r²SCAN, PBEsol, LDA and HSE06 are each relaxed again in that functional, on its own lattice. Gaps are between the last filled and the first empty level on four k-points that include Γ, after a search for lower electronic states. Optical permittivities and Born charges are by perturbation theory, on k-points that our DFT code refines. The ions' harmonic response, the stiffness and the Berry phases are by finite differences on the k-point (¼, ¼, ¼), and in HSE06 on those four points.", "definitions": "Permittivities are relative and at fixed strain, stiffnesses are at fixed field, and piezoelectric constants are the proper ones. All are those of one domain, with no part from moving walls, hopping defects or a change of phase. Axes 1, 2 and 3 are x, y and z, which lie along or near each cell's a, b and c. In the polar phase a is the long axis, and c points along the polarisation as counted from the fluorite structure. The tetragonal phase has a cell like the fluorite's, and its fourfold axis is that of its largest shift, which is usually a. d33f is along c, with the plane across it clamped. A mean is a third of the trace. The effective polar frequency is that at which one vibration with all the Born charges' strength would give the ions' part of the permittivity. The shifts are means along axis 3, for a field or a strain along it, and linearity is tested only there. Coordinations are Hoppe's effective ones.", "known_errors": ["Mean errors of r²SCAN+rVV10 against measurements at room temperature, with marks that were set beforehand: monoclinic and polar fluorites' static permittivity, 17% on 4 values (mark 25%); bulk yttria-stabilised zirconia's static permittivity, 21% on 4 values (mark 20%) and 44% on 1 change with doping, which misses; doped tetragonal and cubic films' static permittivity, 41% on 6 values (mark 25%), which misses; yttria-stabilised zirconia's optical permittivity, 9% on 1 value (mark 10%).", "For HfO2 and its alloys alone, the sizes were off by these amounts: static permittivity −31 to +145% (8 values).", "For ZrO2 and its alloys alone, the sizes were off by these amounts: static permittivity −11 to +27% (6 values); optical permittivity +9% (1 value).", "Laboratories differ by up to about half on these permittivities. Stiffnesses, piezoelectric constants, strained films and uncompensated vacancies weren't checked against measurements.", "Against denser k-meshes, in one or two doped cells, the semilocal permittivities, stiffnesses and e33 moved by 0.2% at most, and the shears' e by under 2%, but the one k-point splits tetragonal HfO2's two equal principal values by up to 6%.", "In 16 polar cells VASP, along our DFT code's patterns of shifts, differed on average by 2.9% in the ions' part of ε33, 3.7% in e33 and 0.6% in C33.", "In 3 doped hafnias, the standard deviation between two or three quasi-random arrangements was 0 to 2% in the monoclinic phase's mean static permittivity, 1 to 5% in the polar one's, 18 to 39% in the tetragonal one's and 7 to 43% in e33.", "In 5 doped zirconias, the standard deviation between two or three quasi-random arrangements was 0 to 1% in the monoclinic phase's mean static permittivity, 1 to 10% in the polar one's, 2 to 7% in the tetragonal one's and 3 to 32% in e33."], "doubts": ["Some of these results are doubtful; see the notes after them."], "phases": {"polar orthorhombic (Pca2₁)": {"mean_static_permittivity": {"r²SCAN+rVV10": 21.9, "r²SCAN": 22.7, "PBEsol": 23.2, "LDA": 21.9, "HSE06": 21.8}, "static_permittivity_11_22_33": {"r²SCAN+rVV10": [19.4, 24.0, 22.2], "r²SCAN": [19.9, 25.0, 23.0], "PBEsol": [20.7, 25.9, 23.1], "LDA": [19.6, 24.5, 21.6], "HSE06": [19.1, 23.9, 22.4]}, "mean_optical_permittivity": {"r²SCAN+rVV10": 4.77, "r²SCAN": 4.75, "PBEsol": 5.18, "LDA": 5.21, "HSE06": 4.45}, "e33_C_per_m2": {"r²SCAN+rVV10": -1.48, "r²SCAN": -1.36, "PBEsol": -1.4, "LDA": -1.54, "HSE06": -1.36}, "e31_C_per_m2": {"r²SCAN+rVV10": -1.67, "r²SCAN": -1.97, "PBEsol": -1.62, "LDA": -1.32, "HSE06": -2.01}, "e32_C_per_m2": {"r²SCAN+rVV10": -1.48, "r²SCAN": -1.5, "PBEsol": -1.43, "LDA": -1.38, "HSE06": -1.45}, "e15_C_per_m2": {"r²SCAN+rVV10": -0.23, "r²SCAN": -0.3, "PBEsol": -0.23, "LDA": -0.15, "HSE06": -0.31}, "e24_C_per_m2": {"r²SCAN+rVV10": 0.68, "r²SCAN": 0.67, "PBEsol": 0.72, "LDA": 0.75, "HSE06": 0.58}, "d33_pm_per_V": {"r²SCAN+rVV10": -2.4, "r²SCAN": -1.8, "PBEsol": -2.2, "LDA": -2.8, "HSE06": -1.8}, "d31_pm_per_V": {"r²SCAN+rVV10": -2.8, "r²SCAN": -4.2, "PBEsol": -2.9, "LDA": -1.5, "HSE06": -4.6}, "d32_pm_per_V": {"r²SCAN+rVV10": -1.8, "r²SCAN": -1.7, "PBEsol": -1.8, "LDA": -1.8, "HSE06": -1.4}, "d15_pm_per_V": {"r²SCAN+rVV10": -2.4, "r²SCAN": -3.3, "PBEsol": -2.5, "LDA": -1.5, "HSE06": -3.6}, "d24_pm_per_V": {"r²SCAN+rVV10": 7.2, "r²SCAN": 7.2, "PBEsol": 8.2, "LDA": 8.1, "HSE06": 6.1}, "d33f_pm_per_V": {"r²SCAN+rVV10": -3.83, "r²SCAN": -3.49, "PBEsol": -3.76, "LDA": -4.0, "HSE06": -3.42}, "C11_C22_C33_GPa": {"r²SCAN+rVV10": [392, 407, 391], "r²SCAN": [366, 405, 394], "PBEsol": [375, 389, 376], "LDA": [415, 409, 388], "HSE06": [358, 411, 401]}, "C23_C13_C12_GPa": {"r²SCAN+rVV10": [133, 117, 154], "r²SCAN": [131, 108, 141], "PBEsol": [130, 116, 149], "LDA": [139, 133, 169], "HSE06": [131, 103, 138]}, "C44_C55_C66_GPa": {"r²SCAN+rVV10": [95, 95, 136], "r²SCAN": [93, 88, 130], "PBEsol": [88, 88, 128], "LDA": [93, 97, 138], "HSE06": [95, 86, 129]}, "Hill_bulk_and_shear_moduli_GPa": {"r²SCAN+rVV10": [222, 116], "r²SCAN": [213, 112], "PBEsol": [214, 109], "LDA": [232, 115], "HSE06": [212, 113]}, "gap_eV": {"r²SCAN+rVV10": 4.23, "r²SCAN": 4.23, "PBEsol": 3.73, "LDA": 3.72, "HSE06": 5.41}, "lattice_constants_A": {"r²SCAN+rVV10": [5.244, 5.037, 5.06], "r²SCAN": [5.26, 5.05, 5.076], "PBEsol": [5.24, 5.036, 5.058], "LDA": [5.193, 4.996, 5.014], "HSE06": [5.258, 5.053, 5.079]}, "what_explains_them_in_r²SCAN+rVV10": {"volume_per_cation_site_A3": 33.41, "density_g_per_cm3": 10.402, "by_element": {"Gd": {"coordination": 6.8, "bond_A": 2.285, "bader_charge_e": 2.21, "mean_born_charge_e": 4.05, "shift_against_O_pm_per_MV_per_cm": 0.82, "shift_against_O_pm_per_percent_of_strain": -1.81}, "Hf": {"coordination": 6.7, "bond_A": 2.132, "bader_charge_e": 2.73, "mean_born_charge_e": 5.22, "shift_against_O_pm_per_MV_per_cm": 0.71, "shift_against_O_pm_per_percent_of_strain": -1.05}, "Ta": {"coordination": 6.6, "bond_A": 2.045, "bader_charge_e": 3.04, "mean_born_charge_e": 6.19, "shift_against_O_pm_per_MV_per_cm": 0.66, "shift_against_O_pm_per_percent_of_strain": -1.0}, "O": {"coordination": 3.4, "bond_A": 2.129, "bader_charge_e": -1.36, "mean_born_charge_e": -2.6}}, "largest_shear_stress_that_the_held_shape_leaves_GPa": 0.6, "anions'_mean_polar_shift_A": 0.286, "effective_polar_frequency_per_cm": 304, "ions'_part_of_the_permittivity_33": {"linear": 17.5, "between fields of ±1 MV/cm": 17.5}, "with_the_ions_clamped": {"e33_C_per_m2": 0.62, "C33_GPa": 449}, "ions'_part_of_e33_C_per_m2": {"linear": -2.11, "between strains of ±0.5%": -2.11}}}, "tetragonal (P4₂/nmc)": {"mean_static_permittivity": {"r²SCAN+rVV10": 42.7, "r²SCAN": 59.7, "PBEsol": 46.2, "LDA": 28.8, "HSE06": 34.7}, "static_permittivity's_principal_values": {"r²SCAN+rVV10": [20.2, 49.1, 59.0], "r²SCAN": [20.2, 54.6, 104.3], "PBEsol": [21.6, 52.3, 64.9], "LDA": [24.9, 28.5, 32.9], "HSE06": [19.7, 39.2, 45.4]}, "mean_optical_permittivity": {"r²SCAN+rVV10": 4.77, "r²SCAN": 4.74, "PBEsol": 5.19, "LDA": 5.24, "HSE06": 4.44}, "Hill_bulk_and_shear_moduli_GPa": {"r²SCAN+rVV10": [199, 61]}, "gap_eV": {"r²SCAN+rVV10": 4.34, "r²SCAN": 4.35, "PBEsol": 3.85, "LDA": 3.68, "HSE06": 5.48}, "lattice_constants_A": {"r²SCAN+rVV10": [5.194, 5.076, 5.077], "r²SCAN": [5.222, 5.087, 5.09], "PBEsol": [5.186, 5.074, 5.074], "LDA": [5.053, 5.08, 5.052], "HSE06": [5.228, 5.083, 5.101]}, "share_of_Hf_and_Zr_with_eight_bonds_of_those_that_vacancies_allow": {"r²SCAN+rVV10": 0.61, "r²SCAN": 0.57, "PBEsol": 0.57, "LDA": 0.39, "HSE06": 0.36}, "what_explains_them_in_r²SCAN+rVV10": {"volume_per_cation_site_A3": 33.46, "density_g_per_cm3": 10.387, "by_element": {"Gd": {"coordination": 7.7, "bond_A": 2.337, "bader_charge_e": 2.22, "mean_born_charge_e": 4.07, "shift_against_O_pm_per_MV_per_cm": 2.2}, "Hf": {"coordination": 6.6, "bond_A": 2.134, "bader_charge_e": 2.74, "mean_born_charge_e": 5.28, "shift_against_O_pm_per_MV_per_cm": 2.28}, "Ta": {"coordination": 5.4, "bond_A": 1.975, "bader_charge_e": 3.02, "mean_born_charge_e": 6.19, "shift_against_O_pm_per_MV_per_cm": 1.49}, "O": {"coordination": 3.2, "bond_A": 2.129, "bader_charge_e": -1.36, "mean_born_charge_e": -2.63}}, "largest_shear_stress_that_the_held_shape_leaves_GPa": 0.6, "anions'_mean_tetragonal_shift_along_a_b_c_A": [0.27, 0.09, 0.01], "effective_polar_frequency_per_cm": 204, "ions'_part_of_the_permittivity_33": {"linear": 53.4, "between fields of ±1 MV/cm": 54.4}}}, "monoclinic (P2₁/c)": {"mean_static_permittivity": {"r²SCAN+rVV10": 18.0, "r²SCAN": 18.5, "PBEsol": 19.0, "LDA": 18.1, "HSE06": 17.8}, "static_permittivity's_principal_values": {"r²SCAN+rVV10": [14.6, 19.0, 20.6], "r²SCAN": [15.1, 19.3, 21.1], "PBEsol": [15.4, 19.8, 21.8], "LDA": [14.6, 18.9, 20.8], "HSE06": [14.8, 18.4, 20.2]}, "mean_optical_permittivity": {"r²SCAN+rVV10": 4.63, "r²SCAN": 4.59, "PBEsol": 5.0, "LDA": 5.04, "HSE06": 4.3}, "Hill_bulk_and_shear_moduli_GPa": {"r²SCAN+rVV10": [178, 99]}, "gap_eV": {"r²SCAN+rVV10": 4.12, "r²SCAN": 4.09, "PBEsol": 3.59, "LDA": 3.59, "HSE06": 5.24}, "lattice_constants_A": {"r²SCAN+rVV10": [5.266, 5.104, 5.203], "r²SCAN": [5.308, 5.13, 5.198], "PBEsol": [5.282, 5.112, 5.193], "LDA": [5.223, 5.063, 5.159], "HSE06": [5.318, 5.143, 5.188]}, "what_explains_them_in_r²SCAN+rVV10": {"angles_deg": [90.0, 90.0, 99.1], "volume_per_cation_site_A3": 34.52, "density_g_per_cm3": 10.068, "by_element": {"Gd": {"coordination": 6.8, "bond_A": 2.274, "bader_charge_e": 2.19, "mean_born_charge_e": 4.0, "shift_against_O_pm_per_MV_per_cm": 0.46}, "Hf": {"coordination": 6.7, "bond_A": 2.127, "bader_charge_e": 2.72, "mean_born_charge_e": 5.16, "shift_against_O_pm_per_MV_per_cm": 0.52}, "Ta": {"coordination": 6.6, "bond_A": 2.044, "bader_charge_e": 3.04, "mean_born_charge_e": 6.21, "shift_against_O_pm_per_MV_per_cm": 0.58}, "O": {"coordination": 3.4, "bond_A": 2.127, "bader_charge_e": -1.35, "mean_born_charge_e": -2.58}}, "largest_shear_stress_that_the_held_shape_leaves_GPa": 0.8, "effective_polar_frequency_per_cm": 338, "ions'_part_of_the_permittivity_33": {"linear": 14.2, "between fields of ±1 MV/cm": 14.2}}}}, "changes": {"from": "HfO2, stress-free", "the polar phase's mean static permittivity": {"r²SCAN+rVV10": 1.0, "r²SCAN": 1.1, "PBEsol": 0.9, "LDA": 0.8, "HSE06": 1.0, "methods_agree_on_the_sign": "yes"}, "the polar phase's e33, in C/m²": {"r²SCAN+rVV10": -0.08, "r²SCAN": -0.09, "PBEsol": -0.06, "LDA": -0.07, "HSE06": -0.06, "methods_agree_on_the_sign": "yes"}, "the polar phase's d33 with its plane clamped, in pm/V": {"r²SCAN+rVV10": -0.41, "r²SCAN": -0.39, "PBEsol": -0.34, "LDA": -0.36, "HSE06": -0.31, "methods_agree_on_the_sign": "yes"}, "the tetragonal phase's mean static permittivity": {"r²SCAN+rVV10": -36.9, "r²SCAN": -62.4, "PBEsol": -39.2, "LDA": -27.4, "HSE06": -46.6, "methods_agree_on_the_sign": "yes"}, "the monoclinic phase's mean static permittivity": {"r²SCAN+rVV10": 0.7, "r²SCAN": 0.9, "PBEsol": 0.8, "LDA": 0.6, "HSE06": 0.8, "methods_agree_on_the_sign": "yes"}}, "r²SCAN+rVV10_structure_of_the_polar_phase": {"cell_A": [[10.487, 0.0, 0.0], [0.0, 10.074, 0.0], [0.0, 0.0, 10.121]], "fractional_positions": {"Gd": "0.9885 0.9937 0.9995; 0.4881 0.4966 0.5004", "Hf": "0.9829 0.9915 0.4994; 0.0154 0.7573 0.7480; 0.0147 0.7582 0.2504; 0.9848 0.4906 0.0004; 0.9838 0.4915 0.5003; 0.0174 0.2583 0.7467; 0.0182 0.2601 0.2516; 0.7656 0.9910 0.7510; 0.7659 0.9898 0.2501; 0.7355 0.7596 0.0025; 0.7332 0.7623 0.5028; 0.7665 0.4913 0.2481; 0.7312 0.2578 0.0015; 0.7350 0.2559 0.4977; 0.4827 0.9904 0.9996; 0.4843 0.9917 0.5024; 0.5145 0.7600 0.7503; 0.5165 0.7605 0.2487; 0.4836 0.4925 0.9997; 0.5145 0.2578 0.7501; 0.2652 0.9891 0.7498; 0.2644 0.9903 0.2486; 0.2335 0.7552 0.9975; 0.2315 0.7596 0.4987; 0.2655 0.4892 0.7502; 0.2664 0.4922 0.2498; 0.2332 0.2592 0.0014; 0.2349 0.2585 0.5003", "Ta": "0.7673 0.4901 0.7518; 0.5153 0.2579 0.2506", "O": "0.8628 0.8463 0.8686; 0.8811 0.8560 0.6239; 0.8673 0.8560 0.3762; 0.8735 0.8459 0.1303; 0.9305 0.5821 0.8125; 0.8109 0.5869 0.5780; 0.9310 0.5896 0.3208; 0.8143 0.5860 0.0670; 0.8596 0.3584 0.8720; 0.8839 0.3573 0.6260; 0.8655 0.3568 0.3757; 0.8835 0.3558 0.1244; 0.9272 0.0941 0.8042; 0.8132 0.0884 0.5641; 0.9315 0.0916 0.3187; 0.8055 0.0936 0.0753; 0.6171 0.8885 0.8762; 0.6315 0.9056 0.6260; 0.6172 0.8951 0.3758; 0.6308 0.8968 0.1247; 0.6864 0.6481 0.8161; 0.5691 0.6790 0.5749; 0.6799 0.6548 0.3262; 0.5680 0.6606 0.0680; 0.6186 0.3987 0.8723; 0.6461 0.3902 0.6320; 0.6176 0.3822 0.3645; 0.6300 0.3924 0.1247; 0.6774 0.1563 0.8266; 0.5636 0.1652 0.5673; 0.6767 0.1589 0.3155; 0.5581 0.1643 0.0764; 0.3673 0.8548 0.8757; 0.3825 0.8569 0.6265; 0.3668 0.8599 0.3751; 0.3854 0.8547 0.1238; 0.4342 0.5899 0.8181; 0.3061 0.5955 0.5765; 0.4283 0.5942 0.3042; 0.3145 0.5848 0.0636; 0.3687 0.3555 0.8776; 0.3758 0.3470 0.6296; 0.3681 0.3456 0.3665; 0.3874 0.3516 0.1272; 0.4325 0.0888 0.8185; 0.3153 0.0869 0.5657; 0.4375 0.0962 0.3138; 0.3137 0.0866 0.0670; 0.1243 0.8854 0.8668; 0.1309 0.8949 0.6226; 0.1144 0.8961 0.3737; 0.1406 0.8845 0.1296; 0.1774 0.6522 0.8215; 0.0596 0.6635 0.5659; 0.1810 0.6591 0.3207; 0.0616 0.6612 0.0670; 0.1148 0.3907 0.8757; 0.1313 0.3964 0.6247; 0.1183 0.3954 0.3767; 0.1342 0.4027 0.1253; 0.1806 0.1562 0.8232; 0.0665 0.1619 0.5675; 0.1839 0.1584 0.3204; 0.0707 0.1748 0.0774"}}, "notes_on_the_results": {"doubts": ["In every method the tetragonal cell has distorted with the cell's own period, and only 36 to 61% of the Hf and Zr that could have eight bonds keep them. That can halve its permittivity.", "The methods disagree widely on the tetragonal phase's mean static permittivity: from 28.8 to 59.7."]}, "run_times": ["one phase's search with PET-MAD, and its r²SCAN+rVV10 relaxations in our DFT code, 6 runs (96 atoms): 186 to 575 s each on 8 vCPUs (AMD EPYC).", "r²SCAN+rVV10 relaxations and responses to fields and strains, for 3 phases, in our DFT code (96 atoms): 3,681 s on 16 vCPUs (AMD EPYC).", "the phases relaxed again in r²SCAN, in our DFT code, with steps from PET-MAD (96 atoms): 233 s on 8 vCPUs (AMD EPYC).", "r²SCAN relaxations and responses to fields and strains, for 3 phases, in our DFT code (96 atoms): 2,153 s on 16 vCPUs (AMD EPYC).", "the phases relaxed again in PBEsol, in our DFT code, with steps from PET-MAD (96 atoms): 118 s on 8 vCPUs (AMD EPYC).", "PBEsol relaxations and responses to fields and strains, for 3 phases, in our DFT code (96 atoms): 2,022 s on 16 vCPUs (AMD EPYC).", "the phases relaxed again in LDA, in our DFT code, with steps from PET-MAD (96 atoms): 264 s on 8 vCPUs (AMD EPYC).", "LDA relaxations and responses to fields and strains, for 3 phases, in our DFT code (96 atoms): 1,616 s on 16 vCPUs (AMD EPYC).", "HSE06 relaxations and responses to fields and strains, for 3 phases, in our DFT code (96 atoms): 550 s on one H200."]}